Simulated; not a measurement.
{"formula": "MnAu5", "space_group": "P-62m", "property": "magnetic ground state among collinear orders", "method": {"name": "r²SCAN", "program": "dft", "known_error": "On metals of V to Ni other than oxides and halides in our tests, it told rightly whether a magnet has a net moment or is an antiferromagnet in 82 of 96, made strong magnets' net moments 14% too large on average, and gave moments to 13 of 22 that have no magnetic order. Its competing phases and elements may have used any of our builds. Put on one zero, their energies agreed within 0.13 meV per atom in nine of ten, but about one magnetic run in fifty ended in another state."}, "notes": ["The moments are spins alone, and a site's is that within a sphere whose radius is about 0.4 of its atom's shortest bond.", "The values with spin–orbit coupling rest on a further run, with no atom moved and the spins started along c. All the others leave it out.", "Plain r²SCAN's moments in the antiferromagnetic metals that we tested were about right where the measured ones are large, but 1 to 2 μB too high where those are about 2 μB or less. Plain r²SCAN also gives moments, small or large, to many metals that have no magnetic order."], "caution": "Some of these results are doubtful; see the notes after them.", "values": {"magnetic_order": "antiferromagnetic", "kind_of_order_is_decided_in_this_method": true, "net_moment_μB_per_formula_unit": 0.0, "site_moments_μB": {"Mn": [4.37, -4.37]}, "with_spin_orbit": {"sizes_of_spin_moments_μB": {"Mn": 4.35}}, "without_it_on_the_same_k_points": {"sizes_of_spin_moments_μB": {"Mn": 4.36}}, "list_of_orders": [{"order": "the ground state's order (spins opposed in none of the Mn–Mn pairs at 4.79 Å and 2/3 at 5.00 Å)", "energy_meV_per_magnetic_atom": -22}, {"order": "spins opposed in all of the Mn–Mn pairs at 4.79 Å and 2/3 at 5.00 Å", "energy_meV_per_magnetic_atom": -3.9}, {"order": "spins opposed in all of the Mn–Mn pairs at 4.79 Å and none at 5.00 Å", "energy_meV_per_magnetic_atom": -1.5}, {"order": "parallel spins", "energy_meV_per_magnetic_atom": 0}]}, "structure": {"cell": {"a": 5.001, "c": 4.78}, "sites": [["Mn", "1a", 0, 0, 0], ["Au", "2c", "1/3", "2/3", 0], ["Au", "3g", 0.3264, 0, 0.5]], "relaxed_in": "r²SCAN", "starting_structure": "a calculated one from the Alexandria database"}, "ground_state": {"method": "r²SCAN", "program": "dft", "energy_above_hull_meV_per_atom": 29}, "notes_on_the_results": {"notes": ["By their coarse meshes of k-points, the list's energies can be several meV off.", "Another structure of this formula, one from Alexandria in space group Pmmn, lies 15 meV per atom below the crystal.", "Spins are parallel out to 4.78 Å, and opposed in 2/3 of the Mn–Mn pairs at 5.00 Å and in 2/3 at 6.92 Å. The spins form alternating (100) layers, 4.3 Å apart.", "This is the lowest state found from four collinear starts. The list's distances and energies, per Mn, are from rougher runs with fewer k-points, on the structure relaxed from parallel spins. With the two compared states relaxed and with the full k-points, this state lies 14.4 meV per Mn below parallel spins.", "By our own fit to the orders' energies, the couplings compete. So a non-collinear order, which this search leaves out, is likely to be lower."]}}